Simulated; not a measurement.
{"material": "amorphous Ge₅₀Sn₁₂Te₃₈", "nominal_atomic_percent": {"Ge": 50.0, "Sn": 12.0, "Te": 38.0}, "how_its_cells_were_made": "A learned potential (a NEP) cooled 6 melts of about 100 atoms (starting temperature 1200 K) at 0.7 K/ps, under 0.3 GPa, and another, PET-MAD, annealed them. VASP, in r²SCAN+rVV10 without spin, then relaxed each glass's atoms and volume at 0 K. The melts were cooled under a load, which was chosen to bring six trial glasses near their measured densities. So fast a quench leaves more disorder than a real glass has, and the composition may really crystallise or unmix.", "cell": "Number 6 of 6. One cell's values scatter about the glass's.", "atoms_in_the_cell": {"Ge": 50, "Sn": 12, "Te": 38}, "structure": {"method": "A learned potential's quench, last relaxed in r²SCAN+rVV10 by our DFT code.", "cubic_cell_side_angstrom": 14.271, "positions_angstrom": {"Ge": [[0.27, 9.35, 5.2], [2.63, 11.84, 8.7], [9.09, 9.65, 7.57], [13.5, 12.19, 7.63], [4.9, 5.54, 8.64], [1.45, 1.44, 7.21], [1.29, 5.22, 7.34], [11.29, 4.88, 7.77], [12.85, 8.44, 6.71], [4.93, 5.68, 6.18], [6.0, 1.4, 10.51], [5.41, 2.76, 14.03], [13.98, 4.3, 12.07], [1.55, 3.46, 5.56], [10.23, 11.09, 9.18], [2.4, 9.04, 6.3], [0.95, 13.63, 8.6], [10.5, 4.82, 5.45], [0.83, 4.12, 3.19], [13.59, 9.91, 8.53], [4.51, 1.91, 3.56], [1.77, 9.54, 8.62], [12.02, 9.95, 10.35], [4.06, 3.4, 5.57], [3.57, 0.52, 11.07], [6.9, 9.08, 2.24], [1.18, 13.43, 0.35], [11.07, 7.67, 10.59], [6.94, 7.14, 6.03], [11.64, 6.13, 1.76], [6.36, 11.51, 8.93], [10.54, 8.7, 5.82], [13.32, 6.22, 7.69], [0.47, 8.49, 2.98], [6.49, 3.71, 9.34], [9.67, 6.27, 9.03], [7.81, 7.7, 8.25], [0.61, 0.36, 10.87], [11.84, 2.55, 8.44], [11.98, 1.23, 13.38], [2.61, 5.55, 9.46], [8.06, 9.16, 11.66], [2.89, 7.94, 10.14], [10.53, 2.44, 4.64], [2.67, 6.69, 5.85], [9.1, 6.76, 4.93], [1.91, 6.45, 3.5], [11.69, 13.14, 4.48], [4.17, 10.29, 5.14], [6.4, 9.23, 4.79]], "Sn": [[6.49, 13.2, 0.31], [12.0, 11.5, 12.64], [13.08, 8.57, 13.51], [10.15, 0.28, 0.99], [4.03, 11.77, 2.82], [10.29, 10.83, 4.16], [6.53, 0.84, 6.19], [5.89, 5.26, 2.56], [9.81, 2.03, 10.38], [3.32, 5.9, 14.01], [3.35, 10.74, 13.47], [13.81, 1.52, 2.6]], "Te": [[7.81, 3.29, 7.11], [2.79, 14.23, 3.87], [4.53, 12.23, 6.9], [11.18, 2.84, 2.09], [7.87, 11.23, 5.84], [11.04, 13.09, 7.65], [5.57, 7.89, 9.74], [3.99, 1.98, 7.84], [8.82, 11.73, 11.33], [6.34, 10.1, 13.48], [12.65, 1.67, 6.03], [13.96, 5.89, 0.18], [12.48, 13.04, 1.81], [9.05, 0.3, 4.46], [8.8, 10.95, 1.81], [7.4, 14.06, 8.84], [12.06, 14.12, 11.11], [6.67, 1.75, 2.0], [2.84, 4.01, 11.57], [0.11, 2.76, 9.27], [3.78, 0.06, 13.74], [8.59, 6.92, 2.38], [4.3, 12.1, 10.72], [6.25, 5.51, 13.95], [10.21, 7.7, 13.08], [12.28, 8.87, 2.08], [2.05, 8.27, 12.59], [12.73, 5.61, 4.27], [11.25, 3.59, 12.45], [8.36, 4.85, 10.84], [0.28, 1.73, 13.99], [14.26, 11.98, 5.12], [7.53, 1.24, 12.7], [4.04, 7.61, 2.37], [0.71, 12.02, 12.33], [1.52, 10.65, 1.79], [13.51, 6.6, 10.42], [3.24, 3.48, 1.85]]}}, "density": {"method": "The volume that VASP's r²SCAN+rVV10 gave after the learned potential's quench.", "known_error": "It was about 4% under the measured density in 32 chalcogenide glasses and films.", "g_per_cm3": 5.66}, "thermal_conductivity": {"method": "Calculated by the harmonic theory of Allen and Feldman, in r²SCAN+rVV10 without spin, by our plane-wave PAW DFT code. That relaxed the cell's atoms again at its volume, to 0.003 eV/Å, and found its force constants by perturbation theory, at 300 eV and Γ. They were interpolated to 4×4×4 wavevectors. The long-ranged forces of the Born charges are left out in this cell, where the filled and empty levels at that k-point, which may be a defect's, lie within 0.5 eV, and the levels there are smeared by 0.05 eV. A mode's diffusivity sums its couplings to the others by the heat flux, and we gave that sum's delta function a Gaussian's standard deviation of 0.35 meV, which is four spacings of the lower half of the modes. The modes have Bose–Einstein statistics, and the structure is frozen at every temperature. Anharmonicity, the long free paths of sound waves, any electrons' heat and a film's interfaces are left out.", "known_error": "It usually reads low, and it failed its check on changes. For about 35 chalcogenide glasses and films at room temperature, it gave a median of about 0.75 of the measured value, and 0.6 to 1.15 for eight in ten. Most bulk selenides read about 0.7, as did Ge₂Sb₂Te₅, the best-measured film, while one laboratory's films and two Te-rich glasses mostly read high. It followed the changes among bulk Ge–Ga–Se glasses, but among like tellurides it did worse than assuming none. Other temperatures are unchecked, and many such glasses soften or crystallise below 600 K.", "at_300_k_w_per_m_k": 0.189, "along_x_y_and_z_at_300_k_w_per_m_k": [0.215, 0.188, 0.163], "by_temperature_w_per_m_k": {"100 K": 0.171, "150 K": 0.181, "200 K": 0.185, "250 K": 0.188, "300 K": 0.189, "400 K": 0.19, "500 K": 0.19, "600 K": 0.191}}, "run_times": ["r²SCAN+rVV10 relaxation, perturbation theory and Allen–Feldman sums in our DFT code (100 atoms): 1,016 s on 16 vCPUs (AMD EPYC)."]}